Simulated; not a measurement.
{"material": "amorphous Ta₀.₆Si₀.₄O₂.₃ on monolayer MoTe₂", "family": "amorphous insulators on monolayer channels", "design": {"channel": "MoTe2", "host": "Ta", "guest": "Si", "share": 0.4, "nitrogen": 0}, "what": "one periodic stack of amorphous Ta₀.₆Si₀.₄O₂.₃ and monolayer MoTe₂, with two interfaces", "formula": "Mo12Ta26H8O103Si17Te24", "method": "A stack is periodic, with one perfect trigonal prismatic sheet of 12 formula units between the two faces of a film of the insulator. The film was melted and quenched alone by the learned potential PET-MAD, with every mass set to 25 u, and four hydrogens on each face, which extra anions balance (two H₂O in an oxide). Restraints kept it within 21 Å, the anions apart, and each hydrogen on an anion near its face. That potential, with D3's dispersion, laid the sheet on the film and set the stack's height. Then r²SCAN+rVV10 relaxed its atoms for up to about eight steps at Γ, and r²SCAN at one other k-point lined up the sheet and the film's middle by the potentials at their atoms. The insulator's edges are medians over 6 cells of the glass alone, which PET-MAD quenched and r²SCAN relaxed. They are from PBE0 with 1/ε∞ of exact exchange, in one snapshot of PET-MAD's zero-point and 300 K vibrations. The sheet is cut from the 2H crystal, as r²SCAN+rVV10 relaxes that. Its edges are the free sheet's in HSE06, each moved as spin–orbit coupling moves r²SCAN's. The code is our DFT code, but for the crystal, the spin–orbit shifts and the glass's ε∞, which are VASP's.", "check_against_measurements": {"summary": "This method failed its check, against 20 barriers for holes by photoemission on MoS₂ and WS₂ of one or more layers. A change of insulator was 1.31 eV off (root mean square), where 0.5 was allowed and predicting no change gives 1.28. The values were 1.0 eV off, and the worst, one each of TiO₂ and ZnO, 2.5 eV. Three changes of channel on silica were 0.95 eV off, against 0.57. Six conduction edges by internal photoemission were from 0.4 eV too low to 1.4 eV too high. These figures are from before hydrogen was tethered to the anions in the melt. The channel's gap, which the barrier for electrons subtracts, is unchecked, as are the density, the permittivity and the bonds.", "properties": {}}, "caveats": ["The barriers rest on the dipoles of the film's faces, which the potential and the assumed amount of hydrogen set, and the standard errors leave that out. The potential feels no long-range field, and nothing keeps a film unpolarised. So a stack's barriers are for the film's middle, between faces whose own can differ by 2 eV. An insulator that is grown on a sheet may meet it quite differently, and its screening of the sheet's gap isn't included.", "A stack has a gap if r²SCAN gives it over 0.3 eV at its one k-point. The others are averaged in, and the mean is unsound if they are the majority.", "By our own rule, a cell is partly crystallised if its cations' strongest Bragg peak is over half a perfect crystal's. Glassy ones have 0.15 to 0.4 of it, and some lie between.", "The hybrid's gaps of these glasses can miss those of real films by about 2 eV either way. Silica's is 9.9 eV against a measured 8.9 (Afanas'ev and Stesmans, 2000).", "The quick quench leaves defects in some films, such as molecules of water, or silicon with under four anions."], "this_stack": {"electron_barrier_ev": 0.707, "hole_barrier_ev": 4.3, "r2scan_gap_at_one_k_point_ev": 1.284}, "mean_of_all_stacks": {"electron_barrier_ev": 0.659, "hole_barrier_ev": 4.347, "percent_with_a_gap": 93.75}, "partly_crystallised": false, "strongest_bragg_peak_of_the_cations": 0.248, "closest_pair_across_without_hydrogen": {"atoms": "Te–O", "angstrom": 3.1}, "hydrogens_on_no_anion": 0, "oxygens_with_two_or_more_hydrogens": 0, "silicons_with_under_four_anions": 0, "quench_ps": 13.8, "structure_from_learned_potential": {"lattice_angstrom": [[12.271, 0.0, 0.0], [-6.135, 10.627, 0.0], [0.0, 0.0, 27.736]], "sites_fractional": [["Mo", 0.1421, 0.672, 0.0598], ["Te", 0.8097, 0.3372, 0.9948], ["Te", 0.8093, 0.3387, 0.1246], ["Mo", 0.3088, 0.0051, 0.0594], ["Te", 0.976, 0.6718, 0.9946], ["Te", 0.9746, 0.671, 0.1241], ["Mo", 0.1425, 0.1716, 0.0603], ["Te", 0.8096, 0.8394, 0.9946], ["Te", 0.8068, 0.8363, 0.1235], ["Mo", 0.309, 0.5059, 0.0601], ["Te", 0.9765, 0.1718, 0.9959], ["Te", 0.9757, 0.1718, 0.1248], ["Mo", 0.4758, 0.8389, 0.0602], ["Te", 0.1422, 0.505, 0.9951], ["Te", 0.142, 0.5054, 0.1249], ["Mo", 0.4763, 0.3387, 0.0591], ["Te", 0.1412, 0.0044, 0.9951], ["Te", 0.1423, 0.0042, 0.1244], ["Mo", 0.6422, 0.671, 0.0586], ["Te", 0.3081, 0.3391, 0.9956], ["Te", 0.3103, 0.3389, 0.1245], ["Mo", 0.8091, 0.0055, 0.0599], ["Te", 0.475, 0.6722, 0.9949], ["Te", 0.4771, 0.6719, 0.1244], ["Mo", 0.6425, 0.1723, 0.0599], ["Te", 0.3091, 0.8381, 0.995], ["Te", 0.3086, 0.8389, 0.1246], ["Mo", 0.8091, 0.5046, 0.0591], ["Te", 0.476, 0.1709, 0.9945], ["Te", 0.4753, 0.1724, 0.124], ["Mo", 0.975, 0.8377, 0.0595], ["Te", 0.6436, 0.5049, 0.9934], ["Te", 0.6427, 0.5054, 0.1236], ["Mo", 0.9761, 0.3384, 0.06], ["Te", 0.6417, 0.005, 0.9956], ["Te", 0.6427, 0.0063, 0.1249], ["O", 0.3877, 0.9378, 0.2728], ["O", 0.8494, 0.6219, 0.5953], ["O", 0.1388, 0.2946, 0.3883], ["Ta", 0.6692, 0.5252, 0.7855], ["Ta", 0.5198, 0.1044, 0.2864], ["O", 0.4281, 0.7011, 0.7034], ["Ta", 0.3256, 0.4117, 0.776], ["O", 0.5597, 0.1462, 0.6723], ["O", 0.3824, 0.4666, 0.4416], ["O", 0.9815, 0.7371, 0.8458], ["Ta", 0.3197, 0.5727, 0.3256], ["O", 0.8566, 0.0718, 0.8138], ["O", 0.5773, 0.4329, 0.4383], ["Ta", 0.0082, 0.0645, 0.2803], ["O", 0.2828, 0.5579, 0.6222], ["Si", 0.0662, 0.3759, 0.385], ["O", 0.1735, 0.5112, 0.3632], ["Si", 0.7464, 0.7088, 0.4926], ["O", 0.3447, 0.2666, 0.7519], ["O", 0.1591, 0.9333, 0.3671], ["O", 0.9834, 0.0627, 0.5404], ["Si", 0.6831, 0.0296, 0.5785], ["Si", 0.8356, 0.459, 0.2604], ["O", 0.9671, 0.1885, 0.2499], ["Ta", 0.6654, 0.3204, 0.6866], ["O", 0.1312, 0.6477, 0.5859], ["O", 0.2988, 0.4418, 0.2899], ["O", 0.9721, 0.8731, 0.5878], ["Ta", 0.3604, 0.3042, 0.2995], ["O", 0.7455, 0.8831, 0.7479], ["Si", 0.0149, 0.693, 0.7066], ["Ta", 0.039, 0.2139, 0.7056], ["O", 0.8955, 0.0642, 0.325], ["O", 0.8794, 0.1545, 0.7272], ["O", 0.5973, 0.9354, 0.8126], ["Si", 0.294, 0.8162, 0.3054], ["O", 0.6332, 0.1311, 0.7732], ["O", 0.7159, 0.4199, 0.2252], ["Ta", 0.2702, 0.3012, 0.4247], ["Ta", 0.037, 0.9201, 0.5174], ["O", 0.803, 0.4886, 0.3135], ["O", 0.9462, 0.3042, 0.3505], ["O", 0.1483, 0.2785, 0.5748], ["O", 0.7511, 0.6825, 0.823], ["Ta", 0.9667, 0.5876, 0.8207], ["O", 0.8498, 0.4005, 0.4919], ["O", 0.5749, 0.1834, 0.23], ["O", 0.4235, 0.1948, 0.2983], ["O", 0.8677, 0.849, 0.4929], ["O", 0.6092, 0.2382, 0.4653], ["O", 0.7344, 0.9306, 0.5731], ["O", 0.9039, 0.906, 0.8623], ["Ta", 0.7225, 0.4402, 0.4705], ["O", 0.3975, 0.3688, 0.3628], ["O", 0.9422, 0.6085, 0.7523], ["Ta", 0.8234, 0.8005, 0.7205], ["O", 0.6322, 0.0479, 0.5265], ["O", 0.8629, 0.3421, 0.2649], ["O", 0.329, 0.5677, 0.7874], ["O", 0.2543, 0.321, 0.8349], ["O", 0.5034, 0.4752, 0.7996], ["O", 0.9485, 0.768, 0.6854], ["O", 0.9842, 0.4164, 0.5954], ["Ta", 0.4206, 0.5825, 0.6616], ["O", 0.8089, 0.8618, 0.6581], ["O", 0.0139, 0.9117, 0.2981], ["O", 0.0465, 0.1451, 0.8777], ["O", 0.1654, 0.7928, 0.7177], ["O", 0.1725, 0.575, 0.7038], ["O", 0.1716, 0.8622, 0.6277], ["Si", 0.1348, 0.1758, 0.536], ["O", 0.6458, 0.4342, 0.5368], ["O", 0.3318, 0.9762, 0.4306], ["O", 0.6429, 0.6847, 0.4495], ["O", 0.0634, 0.7844, 0.5306], ["O", 0.1078, 0.9506, 0.4552], ["Ta", 0.8842, 0.9584, 0.6036], ["O", 0.8024, 0.6165, 0.4805], ["O", 0.7873, 0.4909, 0.8225], ["O", 0.557, 0.5851, 0.6267], ["O", 0.0295, 0.4009, 0.4374], ["O", 0.8036, 0.161, 0.5945], ["Si", 0.8941, 0.7977, 0.8274], ["O", 0.4639, 0.6219, 0.3617], ["Ta", 0.5495, 0.5514, 0.4061], ["O", 0.0945, 0.0998, 0.7194], ["O", 0.6405, 0.3884, 0.7446], ["O", 0.8069, 0.0308, 0.9051], ["O", 0.3723, 0.8379, 0.7766], ["O", 0.9719, 0.2814, 0.5213], ["Ta", 0.2438, 0.0993, 0.7527], ["Ta", 0.4835, 0.0062, 0.8015], ["Ta", 0.1176, 0.5315, 0.6379], ["O", 0.7036, 0.6321, 0.729], ["Ta", 0.9839, 0.2656, 0.5904], ["O", 0.158, 0.0748, 0.8136], ["O", 0.1514, 0.3311, 0.7502], ["O", 0.1868, 0.0771, 0.5394], ["O", 0.3734, 0.4566, 0.7057], ["Si", 0.8109, 0.5699, 0.3605], ["Ta", 0.8615, 0.2025, 0.296], ["O", 0.1845, 0.1821, 0.2884], ["O", 0.5014, 0.0873, 0.3587], ["Si", 0.0586, 0.8308, 0.3303], ["O", 0.6864, 0.5877, 0.3627], ["O", 0.8129, 0.1923, 0.4495], ["O", 0.9415, 0.8493, 0.7728], ["O", 0.537, 0.9691, 0.4274], ["O", 0.0733, 0.3452, 0.6558], ["O", 0.6813, 0.6719, 0.5448], ["O", 0.1839, 0.2442, 0.4834], ["Ta", 0.0342, 0.726, 0.5965], ["O", 0.3841, 0.9091, 0.6745], ["O", 0.3635, 0.0551, 0.7803], ["Si", 0.251, 0.9038, 0.6773], ["O", 0.3069, 0.6957, 0.2877], ["O", 0.2802, 0.1547, 0.4118], ["O", 0.6189, 0.9782, 0.706], ["Si", 0.5351, 0.0035, 0.6685], ["O", 0.0129, 0.613, 0.659], ["Si", 0.1816, 0.177, 0.8551], ["O", 0.2629, 0.0342, 0.6926], ["Si", 0.2201, 0.0041, 0.4169], ["Si", 0.9031, 0.0389, 0.8625], ["O", 0.8054, 0.4871, 0.4069], ["Ta", 0.7226, 0.0243, 0.7651], ["O", 0.5662, 0.978, 0.6141], ["O", 0.2752, 0.1645, 0.8942], ["Ta", 0.2766, 0.6705, 0.7566], ["Si", 0.4278, 0.9676, 0.3927], ["O", 0.4691, 0.0366, 0.8681], ["O", 0.3484, 0.8396, 0.3606], ["O", 0.9402, 0.7083, 0.3547], ["O", 0.643, 0.4156, 0.6378], ["O", 0.4769, 0.4109, 0.2526], ["O", 0.9455, 0.9796, 0.2195], ["O", 0.6838, 0.1085, 0.2975], ["O", 0.1473, 0.7834, 0.3013], ["Si", 0.9207, 0.3251, 0.4769], ["O", 0.9561, 0.5826, 0.2378], ["Ta", 0.6428, 0.1112, 0.4652], ["O", 0.9854, 0.494, 0.8721], ["O", 0.1364, 0.627, 0.7983], ["O", 0.9708, 0.1151, 0.6358], ["O", 0.821, 0.3557, 0.6843], ["Ta", 0.6742, 0.5417, 0.589], ["H", 0.941, 0.8989, 0.2181], ["H", 0.5533, 0.4108, 0.2431], ["H", 0.0252, 0.637, 0.2586], ["H", 0.6609, 0.3255, 0.2226], ["H", 0.7273, 0.0131, 0.8915], ["H", 0.3277, 0.2407, 0.9119], ["H", 0.0559, 0.4803, 0.8748], ["H", 0.4137, 0.0681, 0.8769]]}, "structure_after_r2scan": {"lattice_angstrom": [[12.271, 0.0, 0.0], [-6.135, 10.627, 0.0], [0.0, 0.0, 27.736]], "sites_fractional": [["Mo", 0.1139, 0.6678, 0.0608], ["Te", 0.7828, 0.3342, 0.9961], ["Te", 0.7831, 0.3348, 0.1245], ["Mo", 0.2815, 0.0021, 0.0604], ["Te", 0.9483, 0.6692, 0.9955], ["Te", 0.9471, 0.6687, 0.1252], ["Mo", 0.1149, 0.167, 0.0619], ["Te", 0.781, 0.8349, 0.9961], ["Te", 0.7793, 0.833, 0.1245], ["Mo", 0.2818, 0.5052, 0.0616], ["Te", 0.9509, 0.1694, 0.9971], ["Te", 0.9481, 0.1683, 0.1261], ["Mo", 0.4495, 0.8353, 0.0612], ["Te", 0.1156, 0.5026, 0.996], ["Te", 0.1149, 0.503, 0.1267], ["Mo", 0.4509, 0.336, 0.0609], ["Te", 0.1142, 0.0017, 0.9959], ["Te", 0.1164, 0.0006, 0.1259], ["Mo", 0.6127, 0.6658, 0.0603], ["Te", 0.2817, 0.3373, 0.9985], ["Te", 0.2832, 0.3364, 0.1259], ["Mo", 0.7814, 0.0027, 0.0609], ["Te", 0.4478, 0.6691, 0.9958], ["Te", 0.4494, 0.6691, 0.1263], ["Mo", 0.6145, 0.1669, 0.0609], ["Te", 0.2821, 0.8349, 0.9962], ["Te", 0.2812, 0.835, 0.1255], ["Mo", 0.7814, 0.5023, 0.0602], ["Te", 0.4494, 0.1682, 0.996], ["Te", 0.4479, 0.1681, 0.1256], ["Mo", 0.9489, 0.8355, 0.0606], ["Te", 0.6151, 0.5012, 0.995], ["Te", 0.616, 0.5021, 0.1256], ["Mo", 0.9514, 0.3362, 0.061], ["Te", 0.6148, 0.0013, 0.9962], ["Te", 0.6154, 0.0022, 0.1265], ["O", 0.4025, 0.9359, 0.2713], ["O", 0.8535, 0.6122, 0.596], ["O", 0.1498, 0.2893, 0.3877], ["Ta", 0.6659, 0.5327, 0.777], ["Ta", 0.5336, 0.1029, 0.2854], ["O", 0.5023, 0.7222, 0.6788], ["Ta", 0.326, 0.4262, 0.7746], ["O", 0.5509, 0.1389, 0.6721], ["O", 0.3954, 0.4598, 0.4417], ["O", 0.98, 0.7507, 0.8441], ["Ta", 0.3343, 0.5722, 0.3246], ["O", 0.8512, 0.086, 0.8132], ["O", 0.588, 0.4254, 0.4355], ["Ta", 0.0182, 0.0613, 0.2793], ["O", 0.2893, 0.5589, 0.6173], ["Si", 0.082, 0.3754, 0.3839], ["O", 0.1927, 0.5121, 0.3648], ["Si", 0.7588, 0.7008, 0.492], ["O", 0.3458, 0.2761, 0.7543], ["O", 0.1671, 0.9251, 0.369], ["O", 0.9895, 0.0576, 0.5402], ["Si", 0.6893, 0.0353, 0.5789], ["Si", 0.8457, 0.4587, 0.2592], ["O", 0.983, 0.1904, 0.249], ["Ta", 0.665, 0.3098, 0.6882], ["O", 0.1423, 0.6635, 0.5917], ["O", 0.3094, 0.439, 0.2902], ["O", 0.9759, 0.8714, 0.5904], ["Ta", 0.3714, 0.2994, 0.2986], ["O", 0.7556, 0.8917, 0.7473], ["Si", 0.0089, 0.6866, 0.709], ["Ta", 0.0438, 0.2218, 0.7051], ["O", 0.9111, 0.0688, 0.3245], ["O", 0.8833, 0.1563, 0.7256], ["O", 0.5925, 0.932, 0.8072], ["Si", 0.3077, 0.8141, 0.3035], ["O", 0.6333, 0.1352, 0.7716], ["O", 0.7215, 0.421, 0.227], ["Ta", 0.2813, 0.2958, 0.4243], ["Ta", 0.0464, 0.9168, 0.5194], ["O", 0.8147, 0.4813, 0.3137], ["O", 0.9649, 0.3111, 0.3478], ["O", 0.153, 0.2769, 0.5745], ["O", 0.774, 0.7145, 0.7996], ["Ta", 0.9456, 0.5898, 0.8259], ["O", 0.8578, 0.3899, 0.4895], ["O", 0.5855, 0.1834, 0.2297], ["O", 0.4366, 0.1922, 0.2987], ["O", 0.8784, 0.8425, 0.4932], ["O", 0.6214, 0.2314, 0.46], ["O", 0.7392, 0.9343, 0.5762], ["O", 0.9055, 0.9206, 0.8549], ["Ta", 0.7319, 0.4312, 0.4673], ["O", 0.4061, 0.362, 0.3628], ["O", 0.9267, 0.6105, 0.7549], ["Ta", 0.8249, 0.7998, 0.7224], ["O", 0.6463, 0.0519, 0.525], ["O", 0.8768, 0.3439, 0.2619], ["O", 0.3257, 0.5818, 0.7868], ["O", 0.2558, 0.336, 0.8338], ["O", 0.5078, 0.4971, 0.7957], ["O", 0.9483, 0.7605, 0.682], ["O", 0.0054, 0.4281, 0.5909], ["Ta", 0.4321, 0.5734, 0.653], ["O", 0.8223, 0.8697, 0.6606], ["O", 0.0281, 0.9111, 0.2984], ["O", 0.0428, 0.1601, 0.8755], ["O", 0.1602, 0.7854, 0.723], ["O", 0.2087, 0.6022, 0.7015], ["O", 0.1723, 0.8661, 0.6343], ["Si", 0.1405, 0.1734, 0.536], ["O", 0.6521, 0.4182, 0.5329], ["O", 0.3456, 0.9709, 0.4302], ["O", 0.6548, 0.6779, 0.4492], ["O", 0.0678, 0.7818, 0.5371], ["O", 0.1237, 0.942, 0.4587], ["Ta", 0.8903, 0.9614, 0.605], ["O", 0.813, 0.6077, 0.4794], ["O", 0.7679, 0.5023, 0.8243], ["O", 0.5453, 0.5405, 0.6167], ["O", 0.0424, 0.3955, 0.4368], ["O", 0.8098, 0.1682, 0.5951], ["Si", 0.9125, 0.8239, 0.8188], ["O", 0.478, 0.6185, 0.3614], ["Ta", 0.5609, 0.5472, 0.4047], ["O", 0.1089, 0.1152, 0.7177], ["O", 0.633, 0.3878, 0.7426], ["O", 0.8045, 0.0323, 0.9046], ["O", 0.3616, 0.8402, 0.7808], ["O", 0.9765, 0.272, 0.5201], ["Ta", 0.2453, 0.1086, 0.7561], ["Ta", 0.4857, 0.0139, 0.8034], ["Ta", 0.1344, 0.5436, 0.6361], ["O", 0.6968, 0.6283, 0.7177], ["Ta", 0.9915, 0.271, 0.5895], ["O", 0.1615, 0.0891, 0.8161], ["O", 0.151, 0.342, 0.7499], ["O", 0.1934, 0.0759, 0.542], ["O", 0.3748, 0.4682, 0.7067], ["Si", 0.8235, 0.5663, 0.359], ["Ta", 0.8776, 0.2063, 0.2937], ["O", 0.1973, 0.1783, 0.2861], ["O", 0.5144, 0.0839, 0.3582], ["Si", 0.0712, 0.828, 0.3297], ["O", 0.6987, 0.5834, 0.3619], ["O", 0.8257, 0.1841, 0.446], ["O", 0.9736, 0.8775, 0.7656], ["O", 0.5493, 0.9605, 0.4255], ["O", 0.0759, 0.3511, 0.6557], ["O", 0.6939, 0.6622, 0.5443], ["O", 0.1909, 0.2393, 0.4831], ["Ta", 0.0296, 0.7303, 0.6041], ["O", 0.3831, 0.8997, 0.6774], ["O", 0.3687, 0.0662, 0.7859], ["Si", 0.2522, 0.9001, 0.6832], ["O", 0.3179, 0.6922, 0.286], ["O", 0.2884, 0.1467, 0.413], ["O", 0.625, 0.9827, 0.703], ["Si", 0.5325, 0.9986, 0.6671], ["O", 0.0137, 0.6041, 0.6638], ["Si", 0.1818, 0.1941, 0.8566], ["O", 0.2702, 0.0311, 0.7005], ["Si", 0.2314, 0.9964, 0.4182], ["Si", 0.9007, 0.0513, 0.861], ["O", 0.8191, 0.4837, 0.4055], ["Ta", 0.7221, 0.0278, 0.763], ["O", 0.5664, 0.9836, 0.6117], ["O", 0.2707, 0.1815, 0.8968], ["Ta", 0.2525, 0.6741, 0.7635], ["Si", 0.4409, 0.9629, 0.3914], ["O", 0.495, 0.0465, 0.87], ["O", 0.3603, 0.8356, 0.3591], ["O", 0.952, 0.7043, 0.3531], ["O", 0.6574, 0.4014, 0.6355], ["O", 0.4895, 0.4101, 0.2538], ["O", 0.9351, 0.9689, 0.2225], ["O", 0.6993, 0.1109, 0.2965], ["O", 0.1619, 0.7842, 0.3003], ["Si", 0.9297, 0.316, 0.4743], ["O", 0.9622, 0.5864, 0.2375], ["Ta", 0.6554, 0.105, 0.4621], ["O", 0.9649, 0.5155, 0.8811], ["O", 0.1091, 0.6126, 0.8011], ["O", 0.9779, 0.1196, 0.6352], ["O", 0.8191, 0.3404, 0.6903], ["Ta", 0.6773, 0.5221, 0.5855], ["H", 0.9297, 0.8883, 0.2182], ["H", 0.5676, 0.414, 0.2432], ["H", 0.0376, 0.6343, 0.2563], ["H", 0.6696, 0.3272, 0.2221], ["H", 0.7202, 0.0071, 0.8942], ["H", 0.3092, 0.2493, 0.9199], ["H", 0.0091, 0.4837, 0.8999], ["H", 0.4495, 0.0796, 0.8873]]}, "definitions": "The barrier for holes is the channel's valence edge less the insulator's, and that for electrons is the insulator's conduction edge less the channel's. By our own rule, the glass's valence edge passes over one filled level for every 20 anions, which in oxides usually puts it 0.2 to 0.7 eV under the highest, and with nitrogen can put it further. Its conduction edge passes over up to as many empty levels that are spread over fewer than ten atoms.", "run_times": ["r²SCAN and HSE06 on the channel in our DFT code, 2 runs (3 to 12 atoms): 17 to 235 s each on 16 vCPUs (AMD EPYC, Intel Xeon).", "melt, quench and vibrations of the glass with PET-MAD, 6 runs (99 atoms): 1,942 to 2,043 s each on 4 vCPUs (AMD EPYC).", "r²SCAN relaxation of the glass in our DFT code, 6 runs (99 atoms): 217 to 488 s each on 16 vCPUs (AMD EPYC, Intel Xeon).", "levels of the glass in our DFT code, once with HSE06 and twice with dielectric-dependent PBE0, 6 runs (99 atoms): 219 to 528 s each on 16 vCPUs (AMD EPYC, Intel Xeon).", "melt and quench of the film with PET-MAD, 16 runs (154 atoms): 1,973 to 4,379 s each on 4 vCPUs (AMD EPYC).", "relaxation of the sheet on the film with PET-MAD and D3, 16 runs (190 atoms): 399 to 1,083 s each on 4 vCPUs (AMD EPYC).", "r²SCAN+rVV10 relaxation of the stack in our DFT code, 16 runs (190 atoms): 108 to 1,097 s each on 16 vCPUs (AMD EPYC, Intel Xeon)."]}